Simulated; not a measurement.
{"formula": "Hf3Pd7", "space_group": "C2/m", "property": "plasma frequency and Fermi velocity", "method": {"name": "r²SCAN", "program": "The DFT code and BoltzTraP2 26.3.1", "known_error": "In our tests on 28 metals, its plasma frequencies missed the measured ones by 13% in the median and were mostly too high, most of all in the magnets Fe and FeSn, at 1.7 and 2.6 times the measured."}, "notes": ["BoltzTraP2 interpolated the bands from 1022 irreducible k-points. The sums over the Fermi surface are at 300 K, without spin–orbit coupling. The plasma frequency is Drude's, unscreened. All electrons are taken to have one mean free path λ, which isn't calculated. Correlations that make electrons heavier are left out."], "caution": "The crystal's structure or ground state is in some doubt; see the notes after the results.", "structure": {"cell": {"a": 14.679, "b": 4.015, "c": 5.67, "beta": 102.93}, "sites": [["Hf", "2a", 0, 0, 0], ["Hf", "4i", 0.191, 0, 0.6274], ["Pd", "2c", 0, 0, 0.5], ["Pd", "4i", 0.2001, 0, 0.1225], ["Pd", "4i", 0.3987, 0, 0.6903], ["Pd", "4i", 0.4038, 0, 0.1946]], "relaxed_in": "r²SCAN", "starting_structure": "a calculated one from the Alexandria database"}, "values": {"plasma_frequency_eV": 2.57, "rms_fermi_velocity_1e5_m_per_s": 2.82, "resistivity_times_mean_free_path_1e-16_ohm_m2": 26.3, "lowest_plasma_frequency_eV": 1.38, "highest_plasma_frequency_eV": 3.17, "resistivity_times_mean_free_path_along_best_axis_1e-16_ohm_m2": 18.4, "resistivity_times_mean_free_path_along_worst_axis_1e-16_ohm_m2": 70.4}, "ground_state": {"method": "r²SCAN", "program": "dft", "energy_above_hull_meV_per_atom": 52, "magnetic_order": "none"}, "notes_on_the_results": {"notes": ["The plasma frequency is 3.17 eV along b, 2.80 at 5° from the normal to the ab plane and 1.38 at 5° from a, with a root mean square of 2.57. On their own k-mesh, these sums have 0.52 states per eV and atom at the Fermi level.", "The resistivity times λ is 18.4 × 10⁻¹⁶ Ω m² along b, 22.0 at 6° from c and 70.4 at 6° from the normal to the bc plane, with a harmonic mean of 26.3.", "The remaining notes are on the crystal's structure and ground state.", "Learned potentials relaxed some other structures of this formula and put them higher, and DFT didn't calculate them, so one may still be lower."]}, "run_times": {"this_property": ["r²SCAN single point with band energies, 5 runs (10 atoms, 280 k-points): from 15 s (bands at 148 k-points) to 33 s (bands at 320 k-points) on 16 vCPUs, summing to 1.9 min.", "BoltzTraP2, band interpolation and Boltzmann transport, 3 runs (10 atoms, 5 bands): from 3 s (148 irreducible k-points) to 6 s (1,022 irreducible k-points) on 4 vCPUs (AMD EPYC), summing to 13 s.", "Together these used 32 vCPU-minutes."]}}